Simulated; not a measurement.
{"formula": "WMo", "space_group": "P4/nmm", "property": "Bader charges", "method": {"name": "r²SCAN, with Bader's analysis of the density", "program": "our DFT code", "known_error": "In our tests on over 100 crystals, our DFT code's and VASP's mean charges of an element differed by 0.01 e in the median, and by about 0.3 e at most, in perchlorates, where our DFT code's match a calculation with all the electrons."}, "notes": ["A Bader charge is not an oxidation state: in a salt it's usually smaller, and in an alloy it also counts how the atoms share the space.", "Our own script averages the atoms' charges, and gives any maximum of the density on a bond between two like atoms of a non-metal or metalloid to those atoms.", "Electrons between the atoms, as in an electride, count as an atom's unless the density has a maximum there.", "The values leave out spin–orbit coupling."], "structure": {"origin_choice": 2, "cell": {"a": 3.16, "c": 6.319}, "sites": [["W", "2c", 0.25, 0.25, 0.1259], ["Mo", "2c", 0.25, 0.25, 0.6245]], "relaxed_in": "r²SCAN", "starting_structure": "a calculated one from the Alexandria database"}, "values": {"mean_charges_e": {"W": -0.06, "Mo": 0.06}, "mean_basin_volumes_Å3": {"W": 16.3, "Mo": 15.2}}, "ground_state": {"method": "r²SCAN", "program": "our DFT code", "energy_above_hull_meV_per_atom": 7, "magnetic_order": "none"}, "notes_on_the_results": {"notes": ["The remaining notes are on the crystal's structure and ground state.", "The crystal lies 7 meV per atom above another structure of this formula, one from OQMD in space group Pm-3m."]}, "run_times": {"this_property": ["Our DFT code, r²SCAN single point with Bader charges (4 atoms, 3,150 k-points): 20 s on 4 vCPUs (AMD EPYC)."]}}